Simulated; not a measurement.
{"formula": "Cr2S2BrCl", "space_group": "Pmm2", "property": "magnetocrystalline anisotropy and orbital moments", "method": {"name": "r²SCAN with spin–orbit coupling, in the projected form, by second variation", "program": "dft", "known_error": "On insulators with first-row d³ or high-spin d⁵ ions in our tests, it missed the measured anisotropy by up to 0.35 meV per magnetic atom. On eight of those in the DFT code, second variation missed by up to 0.13 meV, which was half of that crystal's measured value, and gave the wrong sign for one with a tiny anisotropy. r²SCAN has no unique form for spins that can tilt. On 60 random magnets with small cells, in the DFT code but with older PAW data and coarser k-meshes, the spin–orbit part in its multicollinear form, which we trust less, differed from the projected form's by a median of 21%, and had the other sign for 6. In the projected form, second variation came within 10% of self-consistent runs for 56 of the 58 of those that had both."}, "notes": ["These values belong to the calculated collinear order, which may well not be the real one, and another order would have others.", "The anisotropy is for 0 K, and includes the dipolar energy. We haven't tested the orbital moments against measurements.", "An element's sites are numbered as they come in the structure.", "The remaining notes are on the crystal's structure and ground state.", "Without a U, the gap in r²SCAN+rVV10 of a compound with moments on an open d shell can be several times too narrow.", "r²SCAN+rVV10 can choose the wrong magnetic order, or give one to a crystal that really has none."], "caution": "Some of these results are doubtful; see the notes after them.", "values": {"anisotropy_constant_MJ_per_m3": 0.023, "anisotropy_energy_meV_per_magnetic_atom": 0.0092, "easy_axis": "a", "hard_axis": "c", "direction_is_clear_of_the_known_error": false, "spin_magnetisation_T": 0.55, "orbital_moments_μB": {"spins along a": {"Cr1": -0.018, "Cr2": -0.009}, "spins along b": {"Cr1": -0.014, "Cr2": -0.001}}}, "structure": {"cell": {"a": 3.48, "b": 4.754, "c": 7.639}, "sites": [["Cr", "1a", 0, 0, 0], ["Cr", "1d", 0.5, 0.5, 0.2654], ["S", "1b", 0, 0.5, 0.0524], ["S", "1c", 0.5, 0, 0.2136], ["Br", "1b", 0, 0.5, 0.4993], ["Cl", "1c", 0.5, 0, 0.7889]], "relaxed_in": "r²SCAN+rVV10", "starting_structure": "a calculated one from the Materials Project"}, "ground_state": {"method": "r²SCAN+rVV10", "program": "dft", "energy_above_hull_meV_per_atom": 2, "magnetic_order": "ferromagnetic", "kind_of_order_is_decided_in_this_method": false}, "notes_on_the_results": {"notes": ["Spin–orbit coupling is added to the collinear state by second variation. In r²SCAN the spin moments within atomic spheres are Cr1 2.77, Cr2 2.76, S1 −0.10, S2 −0.11 μB. Without spin–orbit coupling, and on a rough k-mesh, the gap is about 1.0 eV.", "The easiest direction comes out as a. Spins along b cost 0.0092 meV per magnetic atom more, and along c, the hardest, 0.0407. The barrier between the first two is K = 0.0234 MJ/m³, to within about 0.0004 from the k-points and their smearing. K is less than semilocal functionals usually miss by in an insulator, so which direction is easier isn't settled.", "In meV per magnetic atom, the energy along b less that along a is made of −0.0051 from spin–orbit coupling in second variation and +0.0143 from the dipolar fields between the atoms (without a sample's shape). Half the change in each element's spin–orbit energy is Cr −0.0097, S +0.0028, Br +0.0074, Cl −0.0056. That splits what two elements cause together equally between them, and would add up to the first part if second order were exact.", "Orbital moments are means over a site's atoms, projected on orthogonalised (Löwdin) atomic orbitals, in second variation, and positive where parallel to the atom's spin.", "The anisotropy field 2|K|/M would be 0.106 T and the hardness 0.31, but no field, magnetic hardness or energy product is given as a value, since K's sign isn't settled.", "The elements' parts nearly cancel, so second variation may be far off a self-consistent result.", "The dipolar part is summed over the spin density of the run without spin–orbit coupling. It leaves out each atom's field on itself, taking an atom to be all the points that lie nearest to it. With touching spheres as the atoms, it would be +0.0134 meV per magnetic atom, in place of +0.0143.", "In its projected form, r²SCAN sees the spin density only along the direction that is being tested, so a tilt of the spins away from that direction has no exchange field.", "The finest k-mesh has 1,024 points, with a smearing of 0.05 eV. The directions are compared by their free energies at that smearing. The PAW data and the cutoff, of 528 eV, are the defaults of the DFT code.", "The remaining notes are on the crystal's structure and ground state.", "The magnetic order is undecided, since the lowest states are too close to rank with confidence.", "The gap depends on the order: in r²SCAN+rVV10 and on the same k-points, another state, with opposed spins and no net moment, has a gap that is 0.13 eV wider."]}, "run_times": {"this_property": ["r²SCAN single point (6 atoms, 128 k-points, spin-polarised): 16 s on 4 vCPUs (Intel Xeon).", "NumPy and SciPy, dipolar sum over the spin density: 3 s on 4 vCPUs (Intel Xeon).", "r²SCAN single point with force-theorem magnetic anisotropy, continued from the converged state, 2 runs (6 atoms, 128 k-points, spin-polarised): 42 s and 94 s (1,024-point k-mesh for the non-self-consistent bands) on 4 vCPUs (Intel Xeon).", "Together these used 10 vCPU-minutes."]}}